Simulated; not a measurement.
{"fragment": "TiCl3", "formula": "TiCl3", "face": "γ-TiAl(110)", "about": "Part of a network of reactions for the thermal atomic layer deposition of TiAl on itself. The slab was cut from the crystal at rev-vdW-DF2's lattice (a = 2.808, c = 4.064 Å), and is 8.4 Å thick, with its lowest 57% of atoms held and Al outermost. Its indices are those of the usual four-atom cell, whose a is √2 times that one. In rev-vdW-DF2 it had the lowest surface energy, by only 1 to 3%, of 8 endings of 5 low-index faces that aren't polar, each in its smallest cell, at chemical potentials midway between those of the film's equilibria with its two neighbouring solids. In rev-vdW-DF2's tests of this slab with Cl, CO and an adatom, a finer k-mesh than the energies' moved an energy of adsorption by up to 0.02 eV (1.3%), a wider cell (where the site was the same) by 0.02 eV (1.4%), and more held layers by 0.09 eV (6.0%), where the percentages are of those energies' mean size. The film is taken to be this form of the crystal, though it may grow in another, or be amorphous. The clean slab has no moment in rev-vdW-DF2, but r²SCAN+rVV10 has a magnetic state that is 5 meV an atom lower, which isn't used.", "method": "Plane-wave PAW DFT. rev-vdW-DF2 made the structures and vibrations, from starts that learned potentials proposed, and r²SCAN+rVV10, optB88-vdW and RPBE are single points on those structures. optB88-vdW is close kin to rev-vdW-DF2, so their agreement shows little, and RPBE has no dispersion, so it binds large fragments too weakly. A star marks what is adsorbed. Each fragment is alone in its cell on a clean face, where a film that grows is crowded and rough. Energies are electronic, with no zero-point energy unless they say so. The slab is Al48Ti36, with its lowest 48 atoms held, in a cell of 1.37 nm² by 25 Å, with a dipole correction. Its k-mesh is 2×2 shifted for structures and 3×3 for energies, which are extrapolated from a Gaussian smearing of 0.2 eV. Each energy had a search for lower electronic states. rev-vdW-DF2's also tested for a magnet, and the other methods have spin only where it found one. Free molecules and solids were relaxed in rev-vdW-DF2 too, in cells and meshes of their own, and each method has one cutoff for them and the slab. Atoms count as bonded within 1.22 times the sum of their covalent radii plus 0.1 Å, and hollows of different stacking aren't told apart. Wavenumbers are with the slab held still, so by the reduced mass the stretch of a bond to one of its atoms is too low, by up to about half where that atom is much the lighter.", "search": "The learned potential PET-MAD relaxed 112 starts, which were made by docking it at random sites. It then tried 64 changes to the lowest. Another learned potential relaxed 144 more starts. DFT relaxed 2 of the proposed structures.", "known_errors": ["Against 9 binding energies of H, O and small molecules on Ru, Rh and Ir, derived from measurements, the mean absolute error was 0.33 eV (29% of the mean size) in rev-vdW-DF2, 0.49 (43%) in r²SCAN+rVV10, 0.33 (29%) in optB88-vdW and 0.29 (25%) in RPBE. In rev-vdW-DF2, all of them were too strong. RPBE's error is mostly that of NH₃ and two alkanes, which it binds too weakly or not at all. In rev-vdW-DF2, 7 differences between them of over 0.2 eV (0.61 on average) were 25% off, and 100% had the right sign. So rev-vdW-DF2 missed our pass mark (0.2 eV and 25%, with differences under 50% off and 85% right in sign). Trends between faces are barely tested. No measured case had a halogen, a precursor or a large ligand, or was on Mo or a compound.", "In all 26 whole reactions that were checked against tabulated enthalpies (of metal halides, carbonyls and RuO₄), all four methods put the way from the gaseous precursor to the film too far uphill, by a mean 1.6 to 1.9 eV a molecule (47% to 57% of the mean size). Their spread doesn't show this error, and how it's shared among the steps is unknown.", "A random 75 early fragments were searched again, about three times as hard and from another seed. In rev-vdW-DF2 that found a state over 0.1 eV lower (3% of a mean formation energy) in 6 of them, by at most 0.8 eV. The larger ones among them had had about 50 to 65 starts on PET-MAD, where later ones have 112."], "adsorption_energy_eV": {"reaction": "TiCl3(g) → TiCl3*", "unpaired_electrons_in_the_gas": 1, "rev-vdW-DF2": -2.77, "r²SCAN+rVV10": -2.72, "optB88-vdW": -2.75, "RPBE": -1.76, "range": "1.01 eV, 40% of their mean size (0.05 eV without RPBE)", "signs": "agree"}, "formation_energy_eV": {"reaction": "Ti(solid) + 3 HCl(g) → TiCl3* + 1.5 H2(g)", "rev-vdW-DF2": -5.44, "r²SCAN+rVV10": -5.76, "optB88-vdW": -5.67, "RPBE": -4.59, "range": "1.17 eV, 22% of their mean size (0.32 eV without RPBE)", "signs": "agree"}, "desorption": {"about": "Whole, by detailed balance with an ideal gas, assuming that every collision sticks with no barrier, on 15 sites a nm². It may react sooner. The adsorbate's atoms vibrate harmonically on a rigid slab, with imaginary modes and those under 50 cm⁻¹ raised to that, which understates the entropy of what is loosely bound.", "°C": [200, 300, 400], "rev-vdW-DF2_zero_point_change_on_adsorbing_eV": 0.02, "free_energy_of_adsorption_at_10_Pa_eV": {"rev-vdW-DF2": [-1.39, -1.12, -0.85], "r²SCAN+rVV10": [-1.34, -1.07, -0.8], "optB88-vdW": [-1.38, -1.1, -0.83], "RPBE": [-0.38, -0.11, 0.16]}, "log10_rate_constant_per_s": {"rev-vdW-DF2": [-11.0, -6.0, -2.6], "r²SCAN+rVV10": [-10.5, -5.6, -2.3], "optB88-vdW": [-10.9, -5.9, -2.5], "RPBE": [-0.3, 2.8, 4.9], "range": [10.7, 8.8, 7.5], "range_without_RPBE": [0.5, 0.4, 0.3]}}, "in_rev-vdW-DF2": {"bonded": "Ti to 4 Al and 1 Ti; Cl to 1 Al (×3)", "bonds_to_the_slab_Å": {"Ti1–Ti(s)": [2.67], "Ti1–Al(s)": [2.84, 2.88, 2.92, 2.97], "Cl2–Al(s)": [2.37], "Cl3–Al(s)": [2.4], "Cl4–Al(s)": [2.5]}, "own_bonds_Å": {"Ti1–Cl2": 2.43, "Ti1–Cl3": 2.4, "Ti1–Cl4": 2.34}, "bader_charge_e": -1.11, "bader_charges_e": {"Ti1": 1.14, "Cl2": -0.76, "Cl3": -0.76, "Cl4": -0.73}, "work_function_eV": {"clean": 4.29, "with_it": 4.61}, "d_band_centre_of_the_bonded_atoms_when_clean_eV": 1.13, "moment_of_the_cell_μB": 0.26, "largest_move_of_a_slab_atom_Å": 0.17, "wavenumbers_cm-1": "51 63 76 100 127 137 156 166 182 270 292 341", "structure_Å": "Ti1 0.00 0.00 1.46; Cl2 -1.57 -1.58 2.43; Cl3 1.86 -1.14 2.46; Cl4 -1.20 1.78 2.40; Ti(s) 0.00 0.01 -1.21; Al(s) -2.08 -1.41 0.13; Al(s) 2.20 -1.36 0.10; Al(s) -2.06 1.46 0.07; Al(s) 2.16 1.42 -0.01"}, "doubts": ["Some of these results are doubtful; see the notes after them."], "notes_on_the_results": {"doubts": ["It has a moment, but r²SCAN+rVV10 would make the whole slab a magnet. So that method ran without spin, and its energy includes rev-vdW-DF2's change with spin, of -0.01 eV.", "It has a moment in RPBE that differs from rev-vdW-DF2's by over 2 μB, so that energy may include the slab's own magnetism."]}, "run_times": ["a search for a fragment's poses with the learned potential PET-MAD (88 atoms): 460 s on 16 vCPUs (AMD EPYC).", "relaxations with a learned potential, and not DFT (88 atoms): 20 s on one shared H100.", "rev-vdW-DF2 relaxation of a slab, 3 runs (84 to 88 atoms): 24 to 161 s each on 16 vCPUs (AMD EPYC).", "rev-vdW-DF2 single point on a slab, with a search for lower electronic states, 4 runs (84 to 88 atoms): 22 to 260 s each on 16 vCPUs (AMD EPYC).", "r²SCAN+rVV10 single point on a slab, with a search for lower electronic states, 2 runs (84 to 88 atoms): 85 to 120 s each on 16 vCPUs (AMD EPYC).", "optB88-vdW single point on a slab, with a search for lower electronic states, 2 runs (84 to 88 atoms): 35 to 192 s each on 16 vCPUs (AMD EPYC).", "RPBE single point on a slab, with a search for lower electronic states, 2 runs (84 to 88 atoms): 26 to 400 s each on 16 vCPUs (AMD EPYC).", "rev-vdW-DF2 force constants of an adsorbate by finite differences in the DFT code (88 atoms): 923 s on 16 vCPUs (AMD EPYC)."]}